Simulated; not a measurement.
{"material": "amorphous SiO₂/largely crystalline HfO₂ with an oxide layer of 75% Lu and 25% P", "family": "dipole layers between amorphous silica and largely crystalline hafnia", "design": {"dopant": "Lu", "codopant": "P", "share": 25}, "added_cations_1e14_per_cm2": {"Lu": 5.44, "P": 1.81}, "method": "Learned potentials made this structure. NEP89 quenched the two films, and PET-MAD relaxed them, and then, with every mass set to 25 u, melted the middle of the stack at 5000 K, held it at 3200 K for 4.5 ps, cooled it to 1400 K in 9 ps and then to 100 K, and relaxed it. r²SCAN at 500 eV (PAW, Γ point, dipole correction) then relaxed it for up to 12 steps, towards 0.12 eV/Å. Atoms tagged 0 stayed where the potentials put them, and those tagged 2 moved as one body. The undoped stacks' and crystalline oxides' values were calculated beforehand in the DFT code, with the same PAW files. A threshold shift is the vacuum step of a blank, which is the same stack with a layer of HfO₂, less this stack's. In trials with P alone, no chain of bonds joined the silica to the hafnia in 3 of 16 cells. The shift of such a cell is that of two separate faces with the oxide between them, and not of a bonded gate stack.", "check_against_measurements": "This method missed its check: for six elements, differences between mean shifts were 0.32 V off, where 0.25 was allowed and predicting no change gives 0.44. That supports a large change's direction, and not its size. The other quantities are unchecked. No measured shift was compared for Lu. No measured shift was compared for P.", "limits": "There is no silicon channel, gate metal or fixed charge, and the layer was put at the interface by hand. The potentials have no explicit long-range electrostatics. PET-MAD's energies favour large dipoles more than r²SCAN's do, so it probably exaggerates differences between layers. The slab's free faces can set its gap. The melt's height is fixed by an assumed volume for each oxide, which the added thickness mostly repeats.", "note": "This is one small glass. Its step scatters from glass to glass by 0.6 to 1.2 V, depending on the layer, so only the mean of many is a prediction. A state's shares are as the DFT code divides it among the atoms, and another division would give other shares.", "zero_of_the_shifts": "The blank only adds HfO₂ to HfO₂, which should shift nothing, yet its vacuum step lies 0.26 ± 0.05 V from that of the stack with no layer, for an unknown cause. So the zero of these shifts is unsure by about that much, and those from the blank were mostly more negative than the measured ones.", "threshold_shift_of_all_cells_V": {"mean": -0.301, "standard_error": 0.088, "cells": 125, "mean_from_the_stack_with_no_layer": -0.046}, "r2SCAN": {"vacuum_step_hafnia_less_silica_eV": -2.56, "slab_gap_eV": 3.492, "highest_filled_state_shares": {"O": 0.75, "Si": 0.02, "Hf": 0.0, "P": 0.0, "Lu": 0.22}, "lowest_empty_state_shares": {"O": 0.39, "Si": 0.0, "Hf": 0.61, "P": 0.0, "Lu": 0.0}, "threshold_shift_V": 1.592, "largest_force_left_eV_per_angstrom": 0.094, "dopants": {"Lu": {"effective_coordination_number": 5.17, "oxygen_bond_angstrom": 2.178, "share_of_its_oxygens_on_Si": 0.56, "share_of_its_oxygens_on_Hf": 0.28}, "P": {"effective_coordination_number": 3.94, "oxygen_bond_angstrom": 1.543, "share_of_its_oxygens_on_Si": 0.0, "share_of_its_oxygens_on_Hf": 0.38}}, "Si_O_Si_bridges": 41, "oxygens_on_one_Si": 14, "O_O_bonds": 0}, "structure_from_the_learned_potentials": {"cell_angstrom": [10.5, 10.5, 30.0], "elements": "O O O Si O O Si O O Si Si Si O O Si Si O Si O Si O Si Si Si O O Si O Si O O O Si Si O O Si O O Si O O Si O O O O O O O O O O Si O Si Si O O Si O O O O O O O O Si O O O O Hf Hf O O O O O O O O Hf Hf O O Hf O O O Hf O O O O Hf Hf O O O O Hf O Hf O O O Hf O Hf Hf O O O O O Hf Hf Hf O O O Hf Hf O O Hf O Hf O O O Hf O Hf O O O O Hf O Hf O P O O O O O Lu Lu P Lu O Lu O Lu O Lu O O O O O O", "tags": "0110111100111100010000100000110111010111101111010000110011100111100010102121122122212112121111111122221112222122121112211221221112222211211222111111111111111111111111", "positions_angstrom": [[9.99, 1.163, 5.632], [6.518, 1.365, 11.036], [10.332, 1.049, 15.18], [6.334, 0.602, 7.421], [10.206, 8.462, 9.594], [7.88, 7.706, 12.344], [8.088, 4.96, 13.498], [0.118, 9.139, 12.012], [8.33, 4.993, 8.124], [7.31, 4.896, 9.388], [10.162, 1.957, 9.552], [4.69, 8.297, 10.311], [8.362, 9.947, 10.854], [0.11, 3.134, 10.592], [10.016, 8.405, 8.012], [2.273, 7.023, 7.242], [2.165, 5.665, 6.343], [6.857, 6.767, 11.613], [5.89, 4.426, 8.708], [10.462, 2.546, 6.421], [2.137, 4.033, 8.413], [7.879, 7.685, 6.198], [2.62, 4.139, 12.408], [8.198, 4.75, 6.507], [9.816, 9.944, 7.511], [5.176, 10.099, 6.869], [4.969, 8.501, 7.091], [7.59, 0.715, 6.403], [7.784, 2.368, 10.955], [7.416, 6.3, 10.161], [8.616, 7.689, 7.636], [3.628, 4.949, 13.311], [0.017, 4.529, 11.43], [9.946, 9.666, 10.648], [2.608, 6.528, 8.766], [7.381, 3.888, 10.643], [9.007, 10.452, 6.186], [6.658, 5.607, 12.899], [2.921, 4.529, 10.827], [6.881, 10.416, 10.387], [8.488, 8.064, 15.88], [3.49, 7.952, 6.647], [0.901, 10.404, 15.45], [7.362, 5.81, 16.952], [8.556, 1.97, 9.578], [3.254, 0.134, 12.797], [8.546, 9.016, 5.434], [9.143, 4.927, 12.248], [6.987, 0.029, 8.786], [0.841, 7.789, 7.291], [8.214, 6.169, 5.664], [1.482, 3.083, 6.06], [5.298, 7.074, 11.276], [3.198, 1.361, 13.786], [6.249, 7.796, 6.353], [5.566, 3.624, 7.309], [2.08, 5.186, 9.581], [5.68, 9.481, 10.83], [0.188, 0.534, 10.126], [2.477, 4.132, 6.828], [10.492, 2.224, 8.003], [8.675, 2.232, 12.251], [2.363, 0.735, 15.133], [3.183, 8.458, 10.773], [2.643, 2.588, 12.884], [5.664, 2.043, 7.621], [4.088, 3.887, 6.68], [4.992, 8.235, 8.68], [8.656, 6.481, 16.203], [6.736, 4.058, 6.26], [0.6, 5.542, 10.257], [9.41, 3.754, 6.077], [3.667, 0.527, 22.552], [8.911, 0.644, 20.478], [2.254, 5.784, 23.037], [2.907, 5.758, 20.89], [2.327, 9.227, 20.845], [8.875, 2.285, 24.516], [8.877, 9.281, 24.517], [2.495, 7.505, 18.706], [1.139, 0.534, 22.751], [6.39, 4.035, 22.752], [0.817, 9.285, 24.563], [6.913, 5.806, 18.93], [10.171, 0.533, 24.144], [3.159, 4.534, 18.473], [5.545, 2.303, 17.438], [2.255, 9.283, 23.037], [7.831, 7.745, 18.855], [8.876, 5.785, 24.519], [7.749, 9.27, 20.948], [9.307, 3.865, 20.392], [2.477, 2.343, 20.92], [2.77, 0.178, 18.654], [8.127, 5.869, 20.684], [3.617, 7.823, 14.096], [3.662, 7.6, 20.352], [6.516, 2.486, 19.177], [8.918, 7.528, 22.559], [3.625, 9.281, 24.51], [8.919, 0.529, 22.56], [0.816, 2.284, 24.564], [1.268, 9.209, 18.774], [3.251, 8.896, 16.413], [1.085, 5.908, 18.171], [6.391, 0.536, 22.751], [3.665, 4.031, 22.553], [1.137, 4.034, 22.749], [4.918, 7.534, 24.138], [5.67, 9.854, 17.547], [7.507, 9.285, 23.044], [2.253, 2.285, 23.036], [7.139, 1.3, 15.66], [6.064, 2.284, 24.565], [5.588, 4.4, 19.709], [0.115, 7.435, 19.163], [7.676, 2.363, 20.975], [4.918, 0.533, 24.137], [10.171, 4.033, 24.143], [5.962, 2.824, 15.568], [8.112, 10.001, 13.992], [1.14, 7.533, 22.75], [6.392, 7.535, 22.753], [3.707, 3.919, 20.382], [4.918, 4.033, 24.138], [6.065, 5.783, 24.566], [7.49, 3.685, 14.356], [6.377, 9.191, 19.215], [4.912, 9.93, 14.946], [7.505, 2.285, 23.043], [3.623, 2.282, 24.507], [3.625, 5.785, 24.508], [0.818, 5.782, 24.563], [10.17, 7.533, 24.142], [10.175, 9.667, 20.005], [9.11, 7.771, 20.391], [3.667, 7.529, 22.552], [10.039, 6.09, 16.938], [0.328, 4.771, 19.555], [8.916, 4.032, 22.56], [7.506, 5.784, 23.045], [6.065, 9.286, 24.564], [3.476, 0.562, 20.462], [0.777, 9.886, 17.009], [3.204, 4.169, 16.919], [4.552, 4.578, 16.159], [1.069, 4.574, 12.652], [2.093, 5.116, 16.446], [10.144, 2.109, 20.159], [4.833, 9.482, 20.43], [4.915, 6.001, 14.352], [9.323, 8.399, 13.708], [4.232, 8.593, 15.314], [6.946, 9.605, 15.722], [7.435, 0.595, 19.088], [2.242, 8.919, 12.568], [4.839, 2.009, 20.158], [8.654, 1.489, 14.158], [0.833, 9.12, 14.46], [3.884, 0.591, 16.822], [5.442, 7.67, 15.68], [7.984, 3.914, 18.856], [4.529, 1.973, 14.577], [8.763, 5.958, 14.6], [2.972, 2.694, 16.809], [5.409, 7.173, 19.421]]}, "structure_after_r2SCAN": {"cell_angstrom": [10.5, 10.5, 30.0], "elements": "O O O Si O O Si O O Si Si Si O O Si Si O Si O Si O Si Si Si O O Si O Si O O O Si Si O O Si O O Si O O Si O O O O O O O O O O Si O Si Si O O Si O O O O O O O O Si O O O O Hf Hf O O O O O O O O Hf Hf O O Hf O O O Hf O O O O Hf Hf O O O O Hf O Hf O O O Hf O Hf Hf O O O O O Hf Hf Hf O O O Hf Hf O O Hf O Hf O O O Hf O Hf O O O O Hf O Hf O P O O O O O Lu Lu P Lu O Lu O Lu O Lu O O O O O O", "tags": "0110111100111100010000100000110111010111101111010000110011100111100010102121122122212112121111111122221112222122121112211221221112222211211222111111111111111111111111", "positions_angstrom": [[9.99, 1.163, 5.632], [6.61, 1.379, 11.073], [10.816, 1.494, 15.15], [6.334, 0.602, 7.421], [10.237, 8.459, 9.588], [8.126, 7.821, 12.287], [8.449, 5.24, 13.488], [0.356, 9.27, 11.912], [8.33, 4.993, 8.124], [7.31, 4.896, 9.388], [10.206, 1.996, 9.545], [4.83, 8.305, 10.33], [8.497, 10.026, 10.82], [0.223, 3.148, 10.565], [10.016, 8.405, 8.012], [2.273, 7.023, 7.242], [2.165, 5.665, 6.343], [7.083, 6.864, 11.596], [5.89, 4.426, 8.708], [10.462, 2.546, 6.421], [2.137, 4.033, 8.413], [7.879, 7.685, 6.198], [2.759, 4.351, 12.375], [8.198, 4.75, 6.507], [9.816, 9.944, 7.511], [5.176, 10.099, 6.869], [4.969, 8.501, 7.091], [7.59, 0.715, 6.403], [7.829, 2.432, 10.968], [7.466, 6.334, 10.121], [8.616, 7.689, 7.636], [3.596, 5.35, 13.263], [0.139, 4.552, 11.37], [10.068, 9.72, 10.58], [2.608, 6.528, 8.766], [7.362, 3.937, 10.676], [9.007, 10.452, 6.186], [6.948, 5.74, 12.934], [3.043, 4.658, 10.787], [6.997, 10.457, 10.386], [8.953, 8.407, 15.767], [3.49, 7.952, 6.647], [1.337, 10.801, 15.372], [7.904, 6.221, 16.89], [8.599, 2.033, 9.593], [3.665, 0.414, 12.676], [8.546, 9.016, 5.434], [9.299, 5.081, 12.132], [6.987, 0.029, 8.786], [0.841, 7.789, 7.291], [8.214, 6.169, 5.664], [1.482, 3.083, 6.06], [5.468, 7.135, 11.427], [3.647, 1.633, 13.681], [6.249, 7.796, 6.353], [5.566, 3.624, 7.309], [2.131, 5.198, 9.552], [5.849, 9.457, 10.84], [0.293, 0.576, 10.047], [2.477, 4.132, 6.828], [10.492, 2.224, 8.003], [8.789, 2.385, 12.21], [2.832, 1.046, 15.047], [3.337, 8.476, 10.809], [3.008, 2.838, 12.843], [5.664, 2.043, 7.621], [4.088, 3.887, 6.68], [4.992, 8.235, 8.68], [9.178, 6.84, 16.093], [6.736, 4.058, 6.26], [0.669, 5.57, 10.214], [9.41, 3.754, 6.077], [4.466, 1.083, 22.399], [9.64, 1.184, 20.306], [3.054, 6.34, 22.884], [3.654, 6.292, 20.761], [3.067, 9.77, 20.718], [9.674, 2.841, 24.364], [9.676, 9.837, 24.365], [3.156, 7.98, 18.622], [1.939, 1.09, 22.599], [7.19, 4.591, 22.599], [1.617, 9.841, 24.411], [7.599, 6.326, 18.856], [10.97, 1.089, 23.991], [3.89, 4.999, 18.282], [6.207, 2.858, 17.324], [3.055, 9.84, 22.884], [8.519, 8.266, 18.718], [9.675, 6.341, 24.366], [8.48, 9.819, 20.801], [10.039, 4.391, 20.234], [3.214, 2.884, 20.78], [3.425, 0.695, 18.52], [8.854, 6.407, 20.584], [3.849, 8.249, 14.037], [4.373, 8.136, 20.202], [7.23, 3.011, 19.011], [9.718, 8.084, 22.406], [4.425, 9.837, 24.357], [9.718, 1.085, 22.408], [1.616, 2.841, 24.412], [1.956, 9.704, 18.651], [3.727, 9.295, 16.381], [1.701, 6.427, 17.975], [7.191, 1.092, 22.598], [4.465, 4.587, 22.401], [1.937, 4.59, 22.596], [5.718, 8.09, 23.986], [6.255, 10.296, 17.423], [8.306, 9.841, 22.892], [3.053, 2.841, 22.884], [7.466, 1.556, 15.484], [6.864, 2.84, 24.412], [6.307, 4.924, 19.615], [0.746, 7.972, 18.925], [8.426, 2.891, 20.829], [5.718, 1.089, 23.984], [10.97, 4.589, 23.99], [6.431, 3.189, 15.395], [8.568, 10.281, 13.874], [1.94, 8.089, 22.598], [7.191, 8.091, 22.601], [4.418, 4.458, 20.205], [5.718, 4.589, 23.985], [6.865, 6.339, 24.413], [8.058, 3.967, 14.416], [7.08, 9.729, 19.068], [5.306, 10.258, 14.809], [8.305, 2.841, 22.891], [4.423, 2.838, 24.354], [4.425, 6.341, 24.356], [1.618, 6.339, 24.41], [10.97, 8.089, 23.99], [10.911, 10.178, 19.921], [9.814, 8.315, 20.224], [4.467, 8.085, 22.399], [10.587, 6.49, 16.797], [1.067, 5.315, 19.418], [9.715, 4.588, 22.408], [8.305, 6.34, 22.893], [6.864, 9.842, 24.412], [4.196, 1.104, 20.3], [1.293, 10.32, 16.94], [3.788, 4.585, 16.748], [5.062, 4.955, 15.87], [1.163, 4.556, 12.613], [2.658, 5.528, 16.311], [10.868, 2.641, 19.967], [5.556, 10.036, 20.284], [5.084, 6.398, 14.003], [9.662, 8.609, 13.59], [4.602, 8.946, 15.21], [7.336, 9.871, 15.532], [8.14, 1.123, 18.928], [2.49, 9.273, 12.52], [5.565, 2.535, 20.006], [9.088, 1.776, 14.125], [1.16, 9.528, 14.381], [4.447, 1.012, 16.644], [5.786, 7.966, 15.468], [8.704, 4.446, 18.738], [4.963, 2.285, 14.458], [9.212, 6.289, 14.486], [3.545, 3.109, 16.695], [6.112, 7.712, 19.309]]}, "run_times": ["melt and quench of 2 cells with the learned potential PET-MAD, 64 runs (166 atoms): 4,031 to 7,036 s each on 4 vCPUs (AMD EPYC).", "r²SCAN relaxation, 126 runs (166 atoms): 109 to 1,159 s each on 16 vCPUs (AMD EPYC, Intel Xeon).", "HSE06 single point, 4 runs (166 atoms): 487 to 1,197 s each on 16 vCPUs (AMD EPYC, Intel Xeon)."]}